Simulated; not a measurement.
{"title": "GaCl(g) → GaCl*, on H-covered InN(000-1)", "sort": "adsorption of a growth species", "process": "epitaxy on InN from the vapour, or its doping, pretreatment or contamination", "equation": "GaCl(g) → GaCl*", "surface": "H-covered InN(000-1): the face that ends in N. Three top atoms in four bear H. In the equation, * marks a group on the surface.", "molecules": ["gallium monochloride"], "series": [{"series": "adsorption of a growth species, as the crystal changes (reaction: GaCl(g) → GaCl*; face: (000-1); cover: H; with one top atom in four uncovered)", "what_changes": "the crystal", "here": "InN"}, {"series": "adsorption of a growth species, as the face changes (reaction: GaCl(g) → GaCl*; crystal: InN; cover: H)", "what_changes": "the face", "here": "(000-1), with one top atom in four uncovered"}, {"series": "adsorption of a growth species, as the reaction changes (crystal: InN; face: (000-1); cover: H; with one top atom in four uncovered)", "what_changes": "the reaction", "here": "GaCl(g) → GaCl*"}], "method": {"slab": "The slab has 8 atomic layers, and was built at the bulk's r²SCAN+rVV10 lattice constants. Its lowest two layers are held, as is the underside's ending of H on three dangling bonds in four and NH₃ on the fourth. The top's reconstruction and cover were chosen, and weren't tested against others. For this record DFT relaxed all but the 45 held atoms of the slab's 126 (In₄₈N₅₁H₂₇), in a periodic cell of 12.25 by 12.25 Å at 120° (1.30 nm²) that is 27.5 Å high.", "dft": "Plane-wave PAW DFT in our DFT code, with a cutoff of 510 eV (around which the plane waves fade out), a 2×2 mesh of k-points shifted from Γ by 0.5 and 0.5 of a step, Gaussian smearing of 0.02 eV and a dipole correction. Each gas is one molecule in a box, at the same cutoff. Structures were converged on r²SCAN+rVV10's own forces, to 0.03 eV/Å unless a doubt says otherwise, by our optimiser, in which a learned potential only chooses the next point. Each energy is then a single point with a search for lower electronic states, magnetic ones included. The values in HSE06-D3(BJ), rev-vdW-DF2, RPBE and ωB97M-V are such single points on r²SCAN+rVV10's structures, and not those methods' own minima or saddles. RPBE has no dispersion term, so can put a state that dispersion binds, as it does a large adsorbed molecule, far too high.", "search": "Where a state's sites or forms were searched, that was done with the potential PET-MAD (PET-MAD-S 1.6, learned from r²SCAN without spin), with D3(BJ) added. DFT relaxed the lowest few, and its lowest is given, passing over any that were seen to have split or swapped atoms. A lower form may exist."}, "known_errors": ["This sort of step hasn't been checked against measurements. Where 17 of our saddles' energies from the gas were set against experiments, mostly for small molecules on silicon and metals, r²SCAN+rVV10 was off by 0.38 eV on average (70% of their mean size), and too low in 16. On the same structures the error was 0.30 eV (55%) in rev-vdW-DF2, 0.28 eV (51%) in RPBE.", "On our structures, mostly of non-metals, VASP's single points repeated 133 of r²SCAN+rVV10's barriers to 0.008 eV on average (1% of their mean size), and 159 reaction energies to 0.012 eV (1%). A finer k-mesh moved such values by under 0.01 eV on average (under 1%), and by 0.17 eV at most.", "Energies are electronic ones, extrapolated to no smearing, with no zero-point, thermal or entropy terms and no spin–orbit coupling. They hold for this slab and coverage, and the slab's size wasn't varied for this case."], "values": [{"quantity": "adsorption energy", "definition": "The energy with the molecule in the lowest place that was found, less that of the surface and the molecule apart, so it's negative where it binds. No path from the gas was calculated. Forms in which it takes a covering atom from the surface, which can lie lower, were passed over.", "eV": {"r²SCAN+rVV10": -1.81, "HSE06-D3(BJ)": -1.89, "rev-vdW-DF2": -1.47, "RPBE": -0.81}, "agreement": "The slab's 3 methods with dispersion agree on the sign, and span 0.42 eV, or 23% of r²SCAN+rVV10's value. RPBE, without dispersion, has the same sign as r²SCAN+rVV10."}], "states": {"about": "All of these are r²SCAN+rVV10's, unless a key names another method. An atom's number is its place in the cell, and a bonded neighbour is any atom within about 1.3 times the sum of the covalent radii, which at a saddle can be a mere contact. A slab's gap and edges are those of the whole thin slab at its k-points, surface states and underside included, so they aren't the material's own. Those points omit Γ, so they can overstate even the slab's gap, and serve only to compare states. Where a molecule has no bound empty level, its LUMO is a state of its box. The dipole is the whole cell's, and is positive where its positive end is on top.", "each": [{"state": "the surface", "formula": "In₄₈N₅₁H₂₇", "forms_relaxed_by_dft": 1, "gap_eV": {"r²SCAN+rVV10": 1.37, "HSE06-D3(BJ)": 1.98}, "band_edges_from_the_vacuum_eV": {"r²SCAN+rVV10": {"highest_filled": -4.45, "lowest_empty": -3.08}, "HSE06-D3(BJ)": {"highest_filled": -4.82, "lowest_empty": -2.84}}, "dipole_e_Å": 0.19}, {"state": "GaCl in the gas", "formula": "GaCl", "bonded_neighbours_Å": {"Ga1": "Cl2 2.20", "Cl2": "Ga1 2.20"}, "bader_charges_e": {"Ga1": 0.65, "Cl2": -0.65}, "homo_lumo_gap_eV": {"r²SCAN+rVV10": 4.64, "HSE06-D3(BJ)": 5.15}}, {"state": "GaCl on the surface", "formula": "GaIn₄₈N₅₁H₂₇Cl", "forms_relaxed_by_dft": 3, "bonded_neighbours_Å": {"Ga127": "N5 2.00, Cl128 2.38", "Cl128": "Ga127 2.38"}, "bader_charges_e": {"Ga127": 0.6, "Cl128": -0.72}, "gap_eV": {"r²SCAN+rVV10": 1.14, "HSE06-D3(BJ)": 1.58}, "band_edges_from_the_vacuum_eV": {"r²SCAN+rVV10": {"highest_filled": -5.21, "lowest_empty": -4.07}, "HSE06-D3(BJ)": {"highest_filled": -5.45, "lowest_empty": -3.87}}, "dipole_e_Å": -0.56, "positions_Å": "N5 10.23 3.54 17.75; Ga127 10.51 3.53 19.73; Cl128 8.20 3.54 20.28"}]}, "run_times": ["relaxations with the learned potential PET-MAD and D3(BJ) (128 atoms): 254 s on 8 vCPUs (AMD EPYC).", "r²SCAN+rVV10 relaxation in our DFT code, with the learned potential PET-MAD choosing the steps, 4 runs (126 to 128 atoms): 112 to 188 s each on 16 vCPUs (AMD EPYC, Intel Xeon).", "r²SCAN+rVV10 single point in our DFT code, with a search for lower electronic states, 4 runs (126 to 128 atoms): 156 to 332 s each on 16 vCPUs (AMD EPYC, AMD EPYC 9755, Intel Xeon 6975P-C).", "rev-vdW-DF2 single point in our DFT code, with a search for lower electronic states, 2 runs (126 to 128 atoms): 181 to 237 s each on 16 vCPUs (AMD EPYC 9755, Intel Xeon 6975P-C).", "RPBE single point in our DFT code, with a search for lower electronic states, 2 runs (126 to 128 atoms): 150 to 558 s each on 16 vCPUs (AMD EPYC 9755, Intel Xeon).", "HSE06-D3(BJ) single point in our DFT code, with a search for lower electronic states, 2 runs (126 to 128 atoms): 26 to 30 s each on one H100.", "ωB97M-V single point in our DFT code, with a search for lower electronic states (126 atoms): 68 s on one H100.", "r²SCAN+rVV10 relaxation of a molecule in our DFT code, with the learned potential PET-MAD choosing the steps (2 atoms): 15 s on 8 vCPUs (AMD EPYC).", "r²SCAN+rVV10 single point of a molecule in our DFT code, with a search for lower electronic states (2 atoms): 13 s on 8 vCPUs (AMD EPYC).", "rev-vdW-DF2 single point of a molecule in our DFT code, with a search for lower electronic states (2 atoms): 8 s on 8 vCPUs (AMD EPYC).", "RPBE single point of a molecule in our DFT code, with a search for lower electronic states (2 atoms): 5 s on 8 vCPUs (AMD EPYC).", "HSE06-D3(BJ) single point of a molecule in our DFT code, with a search for lower electronic states (2 atoms): 11 s on 8 vCPUs (AMD EPYC).", "ωB97M-V single point of a molecule in our DFT code, with a search for lower electronic states (2 atoms): 25 s on 8 vCPUs (AMD EPYC)."]}